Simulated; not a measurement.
{"formula": "La6Au2C", "space_group": "P2_1/c", "property": "Bader charges", "method": {"name": "r²SCAN, with Bader's analysis of the density", "program": "our DFT code", "known_error": "In our tests on over 100 crystals, our DFT code's and VASP's mean charges of an element differed by 0.01 e in the median, and by about 0.3 e at most, in perchlorates, where our DFT code's match a calculation with all the electrons."}, "notes": ["Sites are numbered by element in the order of the structure's list, and are given only where an element's atoms differ by 0.05 e or more.", "A Bader charge is not an oxidation state: in a salt it's usually smaller, and in an alloy it also counts how the atoms share the space.", "Our own script averages the atoms' charges, and gives any maximum of the density on a bond between two like atoms of a non-metal or metalloid to those atoms.", "Electrons between the atoms, as in an electride, count as an atom's unless the density has a maximum there.", "The values leave out spin–orbit coupling."], "structure": {"cell": {"a": 6.957, "b": 7.503, "c": 12.425, "beta": 122.93}, "sites": [["La", "4e", 0.1194, 0.027, 0.2383], ["La", "4e", 0.2315, 0.7023, 0.0553], ["La", "4e", 0.3594, 0.1828, 0.0562], ["Au", "4e", 0.3016, 0.0908, 0.7521], ["C", "2a", 0, 0, 0]], "relaxed_in": "r²SCAN", "starting_structure": "a calculated one from the Alexandria database"}, "values": {"mean_charges_e": {"La": 1.07, "Au": -2.13, "C": -1.99}, "charges_of_unlike_sites_e": {"La1": 1.08, "La2": 1.01, "La3": 1.11}, "mean_basin_volumes_Å3": {"La": 29.1, "Au": 38.7, "C": 17.8}, "electrons_outside_the_atoms_per_formula_unit": 0.16}, "ground_state": {"method": "r²SCAN", "program": "our DFT code", "energy_above_hull_meV_per_atom": 4, "magnetic_order": "none"}, "notes_on_the_results": {"notes": ["The density has maxima away from the nuclei, whose 0.16 electrons per formula unit belong to no atom."]}, "run_times": {"this_property": ["Our DFT code, r²SCAN single point with Bader charges (18 atoms, 168 k-points): 36 s on 16 vCPUs (AMD EPYC)."]}}